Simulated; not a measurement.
{"series": "on several surfaces: AlMeCl₂ monomer binds at X–H and loses Me as CH₄", "what_changes": "the surface", "about": "These values are gathered from the members' own records, and the series may have further members that aren't given here. A pair of members is compared in the methods that have both. The methods disagree on it if two put it in opposite orders, each by more than any stated margin, and it's otherwise too close to tell if one is within that margin. Signs are counted likewise. A percentage is null where the mean size is within the margin. Agreement between methods doesn't show that they're right.", "quantities": [{"quantity": "the barrier from the lowest earlier minimum on the surface to the saddle, in eV", "methods_and_checks": [{"for": ["AlN(10-10), with one NH₂ on each top Al and one H on each top N", "hydroxylated monoclinic HfO₂(-111), with 2.3 terminal OH and 2.3 bridging OH per nm²", "hydroxylated α-Al₂O₃(0001), with 15.3 bridging OH per nm²"], "about": "Plane-wave PAW DFT on slabs in VASP 6.6.1, with no zero-point terms. A learned potential proposed the structures, r²SCAN+rVV10 converged them, and any other method is a single point on those. This sort of step missed our check against measurements. Against 4 measured apparent activation energies, of silanes with silica's OH and of water with Al–CH₃, with zero-point terms added, r²SCAN+rVV10 was off by 0.27 eV on average (31% of their mean size), and too low in 2. On the same structures the error was 0.26 eV (30%) in HSE06-D3(BJ), 0.28 eV (33%) in rev-vdW-DF2, 0.48 eV (56%) in RPBE. Of 5 differences over 0.3 eV between those cases, r²SCAN+rVV10 had the right sign in 3, and was off by 0.45 eV (55%) on average. One reference was measured in supercritical CO₂, and one is our slope through two measured rates. No barrier of a metal precursor, or on a nitride, was checked. As a rough test of energies, one molecule's ligand exchanges in r²SCAN+rVV10 released this share of a whole cycle's measured heat, which includes the film's condensation: 72% for Al₂O₃. These checks, and any counts of repeated searches, are from calculations in our DFT code, another code. On our DFT code's structures for 81 cases, VASP's barriers and energies differed from that code's by a mean 0.016 eV in r²SCAN+rVV10 (1.4% of their mean size), by 0.009 eV or less in HSE06-D3(BJ) and RPBE (under 1%), and by 0.031 eV in rev-vdW-DF2 (3%). In the 38 quickest of 64 cases that were repeated whole, r²SCAN+rVV10's values differed by a median 0.013 eV (1%). But three of those searches ended with another path or site, and had values up to fourfold, or 1.5 eV, apart. RPBE has no dispersion term, so can put a state that dispersion binds, as it does a large adsorbed molecule, far too high. The methods' agreement is therefore also counted without it."}, {"for": ["Si(100)-(2×1), with one H on each dimer atom"], "about": "Plane-wave PAW DFT on slabs in VASP 6.6.1, with no zero-point terms. A learned potential proposed the structures, r²SCAN+rVV10 converged them, and any other method is a single point on those. This sort of step hasn't been checked against measurements. Where 17 of our saddles' energies from the gas were set against experiments, mostly for small molecules on silicon and metals, r²SCAN+rVV10 was off by 0.38 eV on average (70% of their mean size), and too low in 16. On the same structures the error was 0.30 eV (55%) in rev-vdW-DF2, 0.28 eV (51%) in RPBE. These checks, and any counts of repeated searches, are from calculations in our DFT code, another code. On our DFT code's structures for 81 cases, VASP's barriers and energies differed from that code's by a mean 0.016 eV in r²SCAN+rVV10 (1.4% of their mean size), by 0.009 eV or less in HSE06-D3(BJ) and RPBE (under 1%), and by 0.031 eV in rev-vdW-DF2 (3%). In the 38 quickest of 64 cases that were repeated whole, r²SCAN+rVV10's values differed by a median 0.013 eV (1%). But three of those searches ended with another path or site, and had values up to fourfold, or 1.5 eV, apart. RPBE has no dispersion term, so can put a state that dispersion binds, as it does a large adsorbed molecule, far too high. The methods' agreement is therefore also counted without it. A value “on a cluster” is a hybrid's on the slab, corrected to the named method on a cluster that is cut from it, and so isn't independent of that hybrid's."}, {"for": ["α-cristobalite SiO₂(101) with 4.9 single silanols per nm²", "β-Si₃N₄(0001) with 6.0 NH₂ and 6.0 NH per nm²"], "about": "Plane-wave PAW DFT on slabs in VASP 6.6.1, with no zero-point terms. A learned potential proposed the structures, r²SCAN+rVV10 converged them, and any other method is a single point on those. This sort of step missed our check against measurements. Against 4 measured apparent activation energies, of silanes with silica's OH and of water with Al–CH₃, with zero-point terms added, r²SCAN+rVV10 was off by 0.27 eV on average (31% of their mean size), and too low in 2. On the same structures the error was 0.26 eV (30%) in HSE06-D3(BJ), 0.28 eV (33%) in rev-vdW-DF2, 0.48 eV (56%) in RPBE. Of 5 differences over 0.3 eV between those cases, r²SCAN+rVV10 had the right sign in 3, and was off by 0.45 eV (55%) on average. One reference was measured in supercritical CO₂, and one is our slope through two measured rates. No barrier of a metal precursor, or on a nitride, was checked. As a rough test of energies, one molecule's ligand exchanges in r²SCAN+rVV10 released this share of a whole cycle's measured heat, which includes the film's condensation: 72% for Al₂O₃. These checks, and any counts of repeated searches, are from calculations in our DFT code, another code. On our DFT code's structures for 81 cases, VASP's barriers and energies differed from that code's by a mean 0.016 eV in r²SCAN+rVV10 (1.4% of their mean size), by 0.009 eV or less in HSE06-D3(BJ) and RPBE (under 1%), and by 0.031 eV in rev-vdW-DF2 (3%). In the 38 quickest of 64 cases that were repeated whole, r²SCAN+rVV10's values differed by a median 0.013 eV (1%). But three of those searches ended with another path or site, and had values up to fourfold, or 1.5 eV, apart. RPBE has no dispersion term, so can put a state that dispersion binds, as it does a large adsorbed molecule, far too high. The methods' agreement is therefore also counted without it. A value “on a cluster” is a hybrid's on the slab, corrected to the named method on a cluster that is cut from it, and so isn't independent of that hybrid's."}], "members": [{"member": "AlN(10-10), with one NH₂ on each top Al and one H on each top N", "note": "Its own record lists a doubt.", "r²SCAN+rVV10": 1.49, "HSE06-D3(BJ)": 1.56, "rev-vdW-DF2": 1.42, "RPBE": 1.01}, {"member": "Si(100)-(2×1), with one H on each dimer atom", "r²SCAN+rVV10": 1.29, "CCSD(T) on a cluster": 1.61, "HSE06-D3(BJ)": 1.34, "rev-vdW-DF2": 1.29, "RPBE": 1.35, "ωB97M-V on a cluster": 1.66}, {"member": "hydroxylated monoclinic HfO₂(-111), with 2.3 terminal OH and 2.3 bridging OH per nm²", "note": "Its own record lists a doubt.", "r²SCAN+rVV10": 0.79, "HSE06-D3(BJ)": 0.84, "rev-vdW-DF2": 0.78, "RPBE": 0.81}, {"member": "hydroxylated α-Al₂O₃(0001), with 15.3 bridging OH per nm²", "r²SCAN+rVV10": 0.78, "HSE06-D3(BJ)": 0.84, "rev-vdW-DF2": 0.79, "RPBE": 0.83}, {"member": "α-cristobalite SiO₂(101) with 4.9 single silanols per nm²", "r²SCAN+rVV10": 0.65, "CCSD(T) on a cluster": 0.83, "HSE06-D3(BJ)": 0.7, "rev-vdW-DF2": 0.65, "RPBE": 0.81, "ωB97M-V on a cluster": 0.82}, {"member": "β-Si₃N₄(0001) with 6.0 NH₂ and 6.0 NH per nm²", "r²SCAN+rVV10": 1.57, "CCSD(T) on a cluster": 1.82, "HSE06-D3(BJ)": 1.67, "rev-vdW-DF2": 1.53, "RPBE": 1.52, "ωB97M-V on a cluster": 1.81}], "agreement": {"margin": 0.03, "all methods but RPBE and CCSD(T) on a cluster and ωB97M-V on a cluster": {"on_each_member's_sign": {"agree": 6, "disagree": 0}, "on_each_pair's_order": {"agree": 14, "disagree": 0, "too_close_to_tell": 1}}, "all methods": {"on_each_member's_sign": {"agree": 6, "disagree": 0}, "on_each_pair's_order": {"agree": 11, "disagree": 1, "too_close_to_tell": 3}}, "HSE06-D3(BJ) against r²SCAN+rVV10": {"on_each_member's_sign": {"agree": 6, "disagree": 0}, "on_each_pair's_order": {"agree": 14, "disagree": 0, "too_close_to_tell": 1}, "mean_difference": 0.0633, "mean_absolute_difference_as_percent_of_the_mean_size": 5.8, "mean_absolute_difference_in_changes_between_members_as_percent_of_their_mean_size": 4.4}, "rev-vdW-DF2 against r²SCAN+rVV10": {"on_each_member's_sign": {"agree": 6, "disagree": 0}, "on_each_pair's_order": {"agree": 14, "disagree": 0, "too_close_to_tell": 1}, "mean_difference": -0.0183, "mean_absolute_difference_as_percent_of_the_mean_size": 2.0, "mean_absolute_difference_in_changes_between_members_as_percent_of_their_mean_size": 7.3}, "RPBE against r²SCAN+rVV10": {"on_each_member's_sign": {"agree": 6, "disagree": 0}, "on_each_pair's_order": {"agree": 11, "disagree": 1, "too_close_to_tell": 3}, "mean_difference": -0.04, "mean_absolute_difference_as_percent_of_the_mean_size": 12.5, "mean_absolute_difference_in_changes_between_members_as_percent_of_their_mean_size": 49.2}, "CCSD(T) on a cluster against r²SCAN+rVV10": {"on_each_member's_sign": {"agree": 3, "disagree": 0}, "on_each_pair's_order": {"agree": 3, "disagree": 0}, "mean_difference": 0.25, "mean_absolute_difference_as_percent_of_the_mean_size": 21.4, "mean_absolute_difference_in_changes_between_members_as_percent_of_their_mean_size": 15.2}, "ωB97M-V on a cluster against r²SCAN+rVV10": {"on_each_member's_sign": {"agree": 3, "disagree": 0}, "on_each_pair's_order": {"agree": 3, "disagree": 0}, "mean_difference": 0.26, "mean_absolute_difference_as_percent_of_the_mean_size": 22.2, "mean_absolute_difference_in_changes_between_members_as_percent_of_their_mean_size": 21.7}}}, {"quantity": "the largest rise on the whole way from the reactants to the products, any desorption included, in eV", "methods_and_checks": [{"for": ["AlN(10-10), with one NH₂ on each top Al and one H on each top N", "hydroxylated monoclinic HfO₂(-111), with 2.3 terminal OH and 2.3 bridging OH per nm²", "hydroxylated α-Al₂O₃(0001), with 15.3 bridging OH per nm²"], "about": "Plane-wave PAW DFT on slabs in VASP 6.6.1, with no zero-point terms. A learned potential proposed the structures, r²SCAN+rVV10 converged them, and any other method is a single point on those. This sort of step missed our check against measurements. Against 4 measured apparent activation energies, of silanes with silica's OH and of water with Al–CH₃, with zero-point terms added, r²SCAN+rVV10 was off by 0.27 eV on average (31% of their mean size), and too low in 2. On the same structures the error was 0.26 eV (30%) in HSE06-D3(BJ), 0.28 eV (33%) in rev-vdW-DF2, 0.48 eV (56%) in RPBE. Of 5 differences over 0.3 eV between those cases, r²SCAN+rVV10 had the right sign in 3, and was off by 0.45 eV (55%) on average. One reference was measured in supercritical CO₂, and one is our slope through two measured rates. No barrier of a metal precursor, or on a nitride, was checked. As a rough test of energies, one molecule's ligand exchanges in r²SCAN+rVV10 released this share of a whole cycle's measured heat, which includes the film's condensation: 72% for Al₂O₃. These checks, and any counts of repeated searches, are from calculations in our DFT code, another code. On our DFT code's structures for 81 cases, VASP's barriers and energies differed from that code's by a mean 0.016 eV in r²SCAN+rVV10 (1.4% of their mean size), by 0.009 eV or less in HSE06-D3(BJ) and RPBE (under 1%), and by 0.031 eV in rev-vdW-DF2 (3%). In the 38 quickest of 64 cases that were repeated whole, r²SCAN+rVV10's values differed by a median 0.013 eV (1%). But three of those searches ended with another path or site, and had values up to fourfold, or 1.5 eV, apart. RPBE has no dispersion term, so can put a state that dispersion binds, as it does a large adsorbed molecule, far too high. The methods' agreement is therefore also counted without it."}, {"for": ["Si(100)-(2×1), with one H on each dimer atom"], "about": "Plane-wave PAW DFT on slabs in VASP 6.6.1, with no zero-point terms. A learned potential proposed the structures, r²SCAN+rVV10 converged them, and any other method is a single point on those. This sort of step hasn't been checked against measurements. Where 17 of our saddles' energies from the gas were set against experiments, mostly for small molecules on silicon and metals, r²SCAN+rVV10 was off by 0.38 eV on average (70% of their mean size), and too low in 16. On the same structures the error was 0.30 eV (55%) in rev-vdW-DF2, 0.28 eV (51%) in RPBE. These checks, and any counts of repeated searches, are from calculations in our DFT code, another code. On our DFT code's structures for 81 cases, VASP's barriers and energies differed from that code's by a mean 0.016 eV in r²SCAN+rVV10 (1.4% of their mean size), by 0.009 eV or less in HSE06-D3(BJ) and RPBE (under 1%), and by 0.031 eV in rev-vdW-DF2 (3%). In the 38 quickest of 64 cases that were repeated whole, r²SCAN+rVV10's values differed by a median 0.013 eV (1%). But three of those searches ended with another path or site, and had values up to fourfold, or 1.5 eV, apart. RPBE has no dispersion term, so can put a state that dispersion binds, as it does a large adsorbed molecule, far too high. The methods' agreement is therefore also counted without it. A value “on a cluster” is a hybrid's on the slab, corrected to the named method on a cluster that is cut from it, and so isn't independent of that hybrid's."}, {"for": ["α-cristobalite SiO₂(101) with 4.9 single silanols per nm²", "β-Si₃N₄(0001) with 6.0 NH₂ and 6.0 NH per nm²"], "about": "Plane-wave PAW DFT on slabs in VASP 6.6.1, with no zero-point terms. A learned potential proposed the structures, r²SCAN+rVV10 converged them, and any other method is a single point on those. This sort of step missed our check against measurements. Against 4 measured apparent activation energies, of silanes with silica's OH and of water with Al–CH₃, with zero-point terms added, r²SCAN+rVV10 was off by 0.27 eV on average (31% of their mean size), and too low in 2. On the same structures the error was 0.26 eV (30%) in HSE06-D3(BJ), 0.28 eV (33%) in rev-vdW-DF2, 0.48 eV (56%) in RPBE. Of 5 differences over 0.3 eV between those cases, r²SCAN+rVV10 had the right sign in 3, and was off by 0.45 eV (55%) on average. One reference was measured in supercritical CO₂, and one is our slope through two measured rates. No barrier of a metal precursor, or on a nitride, was checked. As a rough test of energies, one molecule's ligand exchanges in r²SCAN+rVV10 released this share of a whole cycle's measured heat, which includes the film's condensation: 72% for Al₂O₃. These checks, and any counts of repeated searches, are from calculations in our DFT code, another code. On our DFT code's structures for 81 cases, VASP's barriers and energies differed from that code's by a mean 0.016 eV in r²SCAN+rVV10 (1.4% of their mean size), by 0.009 eV or less in HSE06-D3(BJ) and RPBE (under 1%), and by 0.031 eV in rev-vdW-DF2 (3%). In the 38 quickest of 64 cases that were repeated whole, r²SCAN+rVV10's values differed by a median 0.013 eV (1%). But three of those searches ended with another path or site, and had values up to fourfold, or 1.5 eV, apart. RPBE has no dispersion term, so can put a state that dispersion binds, as it does a large adsorbed molecule, far too high. The methods' agreement is therefore also counted without it. A value “on a cluster” is a hybrid's on the slab, corrected to the named method on a cluster that is cut from it, and so isn't independent of that hybrid's."}], "members": [{"member": "AlN(10-10), with one NH₂ on each top Al and one H on each top N", "note": "Its own record lists a doubt.", "r²SCAN+rVV10": 1.49, "HSE06-D3(BJ)": 1.56, "rev-vdW-DF2": 1.42, "RPBE": 1.01}, {"member": "Si(100)-(2×1), with one H on each dimer atom", "r²SCAN+rVV10": 1.29, "CCSD(T) on a cluster": 1.61, "HSE06-D3(BJ)": 1.34, "rev-vdW-DF2": 1.29, "RPBE": 1.47, "ωB97M-V on a cluster": 1.66}, {"member": "hydroxylated monoclinic HfO₂(-111), with 2.3 terminal OH and 2.3 bridging OH per nm²", "note": "Its own record lists a doubt.", "r²SCAN+rVV10": 0.79, "HSE06-D3(BJ)": 0.84, "rev-vdW-DF2": 0.78, "RPBE": 0.81}, {"member": "hydroxylated α-Al₂O₃(0001), with 15.3 bridging OH per nm²", "r²SCAN+rVV10": 0.78, "HSE06-D3(BJ)": 0.84, "rev-vdW-DF2": 0.79, "RPBE": 0.83}, {"member": "α-cristobalite SiO₂(101) with 4.9 single silanols per nm²", "r²SCAN+rVV10": 0.65, "CCSD(T) on a cluster": 0.83, "HSE06-D3(BJ)": 0.7, "rev-vdW-DF2": 0.65, "RPBE": 0.81, "ωB97M-V on a cluster": 0.82}, {"member": "β-Si₃N₄(0001) with 6.0 NH₂ and 6.0 NH per nm²", "r²SCAN+rVV10": 1.57, "CCSD(T) on a cluster": 1.82, "HSE06-D3(BJ)": 1.67, "rev-vdW-DF2": 1.53, "RPBE": 1.52, "ωB97M-V on a cluster": 1.81}], "agreement": {"margin": 0.03, "all methods but RPBE and CCSD(T) on a cluster and ωB97M-V on a cluster": {"on_each_member's_sign": {"agree": 6, "disagree": 0}, "on_each_pair's_order": {"agree": 14, "disagree": 0, "too_close_to_tell": 1}}, "all methods": {"on_each_member's_sign": {"agree": 6, "disagree": 0}, "on_each_pair's_order": {"agree": 11, "disagree": 1, "too_close_to_tell": 3}}, "HSE06-D3(BJ) against r²SCAN+rVV10": {"on_each_member's_sign": {"agree": 6, "disagree": 0}, "on_each_pair's_order": {"agree": 14, "disagree": 0, "too_close_to_tell": 1}, "mean_difference": 0.0633, "mean_absolute_difference_as_percent_of_the_mean_size": 5.8, "mean_absolute_difference_in_changes_between_members_as_percent_of_their_mean_size": 4.4}, "rev-vdW-DF2 against r²SCAN+rVV10": {"on_each_member's_sign": {"agree": 6, "disagree": 0}, "on_each_pair's_order": {"agree": 14, "disagree": 0, "too_close_to_tell": 1}, "mean_difference": -0.0183, "mean_absolute_difference_as_percent_of_the_mean_size": 2.0, "mean_absolute_difference_in_changes_between_members_as_percent_of_their_mean_size": 7.3}, "RPBE against r²SCAN+rVV10": {"on_each_member's_sign": {"agree": 6, "disagree": 0}, "on_each_pair's_order": {"agree": 11, "disagree": 1, "too_close_to_tell": 3}, "mean_difference": -0.02, "mean_absolute_difference_as_percent_of_the_mean_size": 14.3, "mean_absolute_difference_in_changes_between_members_as_percent_of_their_mean_size": 54.8}, "CCSD(T) on a cluster against r²SCAN+rVV10": {"on_each_member's_sign": {"agree": 3, "disagree": 0}, "on_each_pair's_order": {"agree": 3, "disagree": 0}, "mean_difference": 0.25, "mean_absolute_difference_as_percent_of_the_mean_size": 21.4, "mean_absolute_difference_in_changes_between_members_as_percent_of_their_mean_size": 15.2}, "ωB97M-V on a cluster against r²SCAN+rVV10": {"on_each_member's_sign": {"agree": 3, "disagree": 0}, "on_each_pair's_order": {"agree": 3, "disagree": 0}, "mean_difference": 0.26, "mean_absolute_difference_as_percent_of_the_mean_size": 22.2, "mean_absolute_difference_in_changes_between_members_as_percent_of_their_mean_size": 21.7}}}, {"quantity": "the saddle's energy from the gas, in eV", "methods_and_checks": [{"for": ["AlN(10-10), with one NH₂ on each top Al and one H on each top N", "hydroxylated monoclinic HfO₂(-111), with 2.3 terminal OH and 2.3 bridging OH per nm²", "hydroxylated α-Al₂O₃(0001), with 15.3 bridging OH per nm²"], "about": "Plane-wave PAW DFT on slabs in VASP 6.6.1, with no zero-point terms. A learned potential proposed the structures, r²SCAN+rVV10 converged them, and any other method is a single point on those. This sort of step missed our check against measurements. Against 4 measured apparent activation energies, of silanes with silica's OH and of water with Al–CH₃, with zero-point terms added, r²SCAN+rVV10 was off by 0.27 eV on average (31% of their mean size), and too low in 2. On the same structures the error was 0.26 eV (30%) in HSE06-D3(BJ), 0.28 eV (33%) in rev-vdW-DF2, 0.48 eV (56%) in RPBE. Of 5 differences over 0.3 eV between those cases, r²SCAN+rVV10 had the right sign in 3, and was off by 0.45 eV (55%) on average. One reference was measured in supercritical CO₂, and one is our slope through two measured rates. No barrier of a metal precursor, or on a nitride, was checked. As a rough test of energies, one molecule's ligand exchanges in r²SCAN+rVV10 released this share of a whole cycle's measured heat, which includes the film's condensation: 72% for Al₂O₃. These checks, and any counts of repeated searches, are from calculations in our DFT code, another code. On our DFT code's structures for 81 cases, VASP's barriers and energies differed from that code's by a mean 0.016 eV in r²SCAN+rVV10 (1.4% of their mean size), by 0.009 eV or less in HSE06-D3(BJ) and RPBE (under 1%), and by 0.031 eV in rev-vdW-DF2 (3%). In the 38 quickest of 64 cases that were repeated whole, r²SCAN+rVV10's values differed by a median 0.013 eV (1%). But three of those searches ended with another path or site, and had values up to fourfold, or 1.5 eV, apart. RPBE has no dispersion term, so can put a state that dispersion binds, as it does a large adsorbed molecule, far too high. The methods' agreement is therefore also counted without it."}, {"for": ["Si(100)-(2×1), with one H on each dimer atom"], "about": "Plane-wave PAW DFT on slabs in VASP 6.6.1, with no zero-point terms. A learned potential proposed the structures, r²SCAN+rVV10 converged them, and any other method is a single point on those. This sort of step hasn't been checked against measurements. Where 17 of our saddles' energies from the gas were set against experiments, mostly for small molecules on silicon and metals, r²SCAN+rVV10 was off by 0.38 eV on average (70% of their mean size), and too low in 16. On the same structures the error was 0.30 eV (55%) in rev-vdW-DF2, 0.28 eV (51%) in RPBE. These checks, and any counts of repeated searches, are from calculations in our DFT code, another code. On our DFT code's structures for 81 cases, VASP's barriers and energies differed from that code's by a mean 0.016 eV in r²SCAN+rVV10 (1.4% of their mean size), by 0.009 eV or less in HSE06-D3(BJ) and RPBE (under 1%), and by 0.031 eV in rev-vdW-DF2 (3%). In the 38 quickest of 64 cases that were repeated whole, r²SCAN+rVV10's values differed by a median 0.013 eV (1%). But three of those searches ended with another path or site, and had values up to fourfold, or 1.5 eV, apart. RPBE has no dispersion term, so can put a state that dispersion binds, as it does a large adsorbed molecule, far too high. The methods' agreement is therefore also counted without it. A value “on a cluster” is a hybrid's on the slab, corrected to the named method on a cluster that is cut from it, and so isn't independent of that hybrid's."}, {"for": ["α-cristobalite SiO₂(101) with 4.9 single silanols per nm²", "β-Si₃N₄(0001) with 6.0 NH₂ and 6.0 NH per nm²"], "about": "Plane-wave PAW DFT on slabs in VASP 6.6.1, with no zero-point terms. A learned potential proposed the structures, r²SCAN+rVV10 converged them, and any other method is a single point on those. This sort of step missed our check against measurements. Against 4 measured apparent activation energies, of silanes with silica's OH and of water with Al–CH₃, with zero-point terms added, r²SCAN+rVV10 was off by 0.27 eV on average (31% of their mean size), and too low in 2. On the same structures the error was 0.26 eV (30%) in HSE06-D3(BJ), 0.28 eV (33%) in rev-vdW-DF2, 0.48 eV (56%) in RPBE. Of 5 differences over 0.3 eV between those cases, r²SCAN+rVV10 had the right sign in 3, and was off by 0.45 eV (55%) on average. One reference was measured in supercritical CO₂, and one is our slope through two measured rates. No barrier of a metal precursor, or on a nitride, was checked. As a rough test of energies, one molecule's ligand exchanges in r²SCAN+rVV10 released this share of a whole cycle's measured heat, which includes the film's condensation: 72% for Al₂O₃. These checks, and any counts of repeated searches, are from calculations in our DFT code, another code. On our DFT code's structures for 81 cases, VASP's barriers and energies differed from that code's by a mean 0.016 eV in r²SCAN+rVV10 (1.4% of their mean size), by 0.009 eV or less in HSE06-D3(BJ) and RPBE (under 1%), and by 0.031 eV in rev-vdW-DF2 (3%). In the 38 quickest of 64 cases that were repeated whole, r²SCAN+rVV10's values differed by a median 0.013 eV (1%). But three of those searches ended with another path or site, and had values up to fourfold, or 1.5 eV, apart. RPBE has no dispersion term, so can put a state that dispersion binds, as it does a large adsorbed molecule, far too high. The methods' agreement is therefore also counted without it. A value “on a cluster” is a hybrid's on the slab, corrected to the named method on a cluster that is cut from it, and so isn't independent of that hybrid's."}], "members": [{"member": "AlN(10-10), with one NH₂ on each top Al and one H on each top N", "note": "Its own record lists a doubt.", "r²SCAN+rVV10": -0.8, "HSE06-D3(BJ)": -0.88, "rev-vdW-DF2": -0.6, "RPBE": 0.39}, {"member": "Si(100)-(2×1), with one H on each dimer atom", "r²SCAN+rVV10": 0.62, "CCSD(T) on a cluster": 0.9, "HSE06-D3(BJ)": 0.54, "rev-vdW-DF2": 0.63, "RPBE": 1.47, "ωB97M-V on a cluster": 0.93}, {"member": "hydroxylated monoclinic HfO₂(-111), with 2.3 terminal OH and 2.3 bridging OH per nm²", "note": "Its own record lists a doubt.", "r²SCAN+rVV10": -2.33, "HSE06-D3(BJ)": -2.38, "rev-vdW-DF2": -1.91, "RPBE": -0.5}, {"member": "hydroxylated α-Al₂O₃(0001), with 15.3 bridging OH per nm²", "r²SCAN+rVV10": -1.7, "HSE06-D3(BJ)": -1.74, "rev-vdW-DF2": -1.47, "RPBE": -0.01}, {"member": "α-cristobalite SiO₂(101) with 4.9 single silanols per nm²", "r²SCAN+rVV10": -0.98, "CCSD(T) on a cluster": -0.79, "HSE06-D3(BJ)": -0.95, "rev-vdW-DF2": -0.81, "RPBE": 0.08, "ωB97M-V on a cluster": -0.82}, {"member": "β-Si₃N₄(0001) with 6.0 NH₂ and 6.0 NH per nm²", "r²SCAN+rVV10": -0.53, "CCSD(T) on a cluster": -0.38, "HSE06-D3(BJ)": -0.54, "rev-vdW-DF2": -0.38, "RPBE": 0.49, "ωB97M-V on a cluster": -0.37}], "agreement": {"margin": 0.03, "all methods but RPBE and CCSD(T) on a cluster and ωB97M-V on a cluster": {"on_each_member's_sign": {"agree": 6, "disagree": 0}, "on_each_pair's_order": {"agree": 15, "disagree": 0}}, "all methods": {"on_each_member's_sign": {"agree": 2, "disagree": 3, "too_close_to_tell": 1}, "on_each_pair's_order": {"agree": 15, "disagree": 0}}, "HSE06-D3(BJ) against r²SCAN+rVV10": {"on_each_member's_sign": {"agree": 6, "disagree": 0}, "on_each_pair's_order": {"agree": 15, "disagree": 0}, "mean_difference": -0.0383, "mean_absolute_difference_as_percent_of_the_mean_size": 4.2, "mean_absolute_difference_in_changes_between_members_as_percent_of_their_mean_size": 4.2}, "rev-vdW-DF2 against r²SCAN+rVV10": {"on_each_member's_sign": {"agree": 6, "disagree": 0}, "on_each_pair's_order": {"agree": 15, "disagree": 0}, "mean_difference": 0.197, "mean_absolute_difference_as_percent_of_the_mean_size": 17.0, "mean_absolute_difference_in_changes_between_members_as_percent_of_their_mean_size": 12.6}, "RPBE against r²SCAN+rVV10": {"on_each_member's_sign": {"agree": 2, "disagree": 3, "too_close_to_tell": 1}, "on_each_pair's_order": {"agree": 15, "disagree": 0}, "mean_difference": 1.27, "mean_absolute_difference_as_percent_of_the_mean_size": 109.8, "mean_absolute_difference_in_changes_between_members_as_percent_of_their_mean_size": 38.2}, "CCSD(T) on a cluster against r²SCAN+rVV10": {"on_each_member's_sign": {"agree": 3, "disagree": 0}, "on_each_pair's_order": {"agree": 3, "disagree": 0}, "mean_difference": 0.207, "mean_absolute_difference_as_percent_of_the_mean_size": 29.1, "mean_absolute_difference_in_changes_between_members_as_percent_of_their_mean_size": 8.1}, "ωB97M-V on a cluster against r²SCAN+rVV10": {"on_each_member's_sign": {"agree": 3, "disagree": 0}, "on_each_pair's_order": {"agree": 3, "disagree": 0}, "mean_difference": 0.21, "mean_absolute_difference_as_percent_of_the_mean_size": 29.6, "mean_absolute_difference_in_changes_between_members_as_percent_of_their_mean_size": 9.4}}}, {"quantity": "the adsorption energy, in eV", "methods_and_checks": [{"for": ["AlN(10-10), with one NH₂ on each top Al and one H on each top N", "hydroxylated monoclinic HfO₂(-111), with 2.3 terminal OH and 2.3 bridging OH per nm²", "hydroxylated α-Al₂O₃(0001), with 15.3 bridging OH per nm²"], "about": "Plane-wave PAW DFT on slabs in VASP 6.6.1, with no zero-point terms. A learned potential proposed the structures, r²SCAN+rVV10 converged them, and any other method is a single point on those. This sort of step missed our check against measurements. Against 4 measured apparent activation energies, of silanes with silica's OH and of water with Al–CH₃, with zero-point terms added, r²SCAN+rVV10 was off by 0.27 eV on average (31% of their mean size), and too low in 2. On the same structures the error was 0.26 eV (30%) in HSE06-D3(BJ), 0.28 eV (33%) in rev-vdW-DF2, 0.48 eV (56%) in RPBE. Of 5 differences over 0.3 eV between those cases, r²SCAN+rVV10 had the right sign in 3, and was off by 0.45 eV (55%) on average. One reference was measured in supercritical CO₂, and one is our slope through two measured rates. No barrier of a metal precursor, or on a nitride, was checked. As a rough test of energies, one molecule's ligand exchanges in r²SCAN+rVV10 released this share of a whole cycle's measured heat, which includes the film's condensation: 72% for Al₂O₃. These checks, and any counts of repeated searches, are from calculations in our DFT code, another code. On our DFT code's structures for 81 cases, VASP's barriers and energies differed from that code's by a mean 0.016 eV in r²SCAN+rVV10 (1.4% of their mean size), by 0.009 eV or less in HSE06-D3(BJ) and RPBE (under 1%), and by 0.031 eV in rev-vdW-DF2 (3%). In the 38 quickest of 64 cases that were repeated whole, r²SCAN+rVV10's values differed by a median 0.013 eV (1%). But three of those searches ended with another path or site, and had values up to fourfold, or 1.5 eV, apart. RPBE has no dispersion term, so can put a state that dispersion binds, as it does a large adsorbed molecule, far too high. The methods' agreement is therefore also counted without it."}, {"for": ["Si(100)-(2×1), with one H on each dimer atom"], "about": "Plane-wave PAW DFT on slabs in VASP 6.6.1, with no zero-point terms. A learned potential proposed the structures, r²SCAN+rVV10 converged them, and any other method is a single point on those. This sort of step hasn't been checked against measurements. Where 17 of our saddles' energies from the gas were set against experiments, mostly for small molecules on silicon and metals, r²SCAN+rVV10 was off by 0.38 eV on average (70% of their mean size), and too low in 16. On the same structures the error was 0.30 eV (55%) in rev-vdW-DF2, 0.28 eV (51%) in RPBE. These checks, and any counts of repeated searches, are from calculations in our DFT code, another code. On our DFT code's structures for 81 cases, VASP's barriers and energies differed from that code's by a mean 0.016 eV in r²SCAN+rVV10 (1.4% of their mean size), by 0.009 eV or less in HSE06-D3(BJ) and RPBE (under 1%), and by 0.031 eV in rev-vdW-DF2 (3%). In the 38 quickest of 64 cases that were repeated whole, r²SCAN+rVV10's values differed by a median 0.013 eV (1%). But three of those searches ended with another path or site, and had values up to fourfold, or 1.5 eV, apart. RPBE has no dispersion term, so can put a state that dispersion binds, as it does a large adsorbed molecule, far too high. The methods' agreement is therefore also counted without it. A value “on a cluster” is a hybrid's on the slab, corrected to the named method on a cluster that is cut from it, and so isn't independent of that hybrid's."}, {"for": ["α-cristobalite SiO₂(101) with 4.9 single silanols per nm²", "β-Si₃N₄(0001) with 6.0 NH₂ and 6.0 NH per nm²"], "about": "Plane-wave PAW DFT on slabs in VASP 6.6.1, with no zero-point terms. A learned potential proposed the structures, r²SCAN+rVV10 converged them, and any other method is a single point on those. This sort of step missed our check against measurements. Against 4 measured apparent activation energies, of silanes with silica's OH and of water with Al–CH₃, with zero-point terms added, r²SCAN+rVV10 was off by 0.27 eV on average (31% of their mean size), and too low in 2. On the same structures the error was 0.26 eV (30%) in HSE06-D3(BJ), 0.28 eV (33%) in rev-vdW-DF2, 0.48 eV (56%) in RPBE. Of 5 differences over 0.3 eV between those cases, r²SCAN+rVV10 had the right sign in 3, and was off by 0.45 eV (55%) on average. One reference was measured in supercritical CO₂, and one is our slope through two measured rates. No barrier of a metal precursor, or on a nitride, was checked. As a rough test of energies, one molecule's ligand exchanges in r²SCAN+rVV10 released this share of a whole cycle's measured heat, which includes the film's condensation: 72% for Al₂O₃. These checks, and any counts of repeated searches, are from calculations in our DFT code, another code. On our DFT code's structures for 81 cases, VASP's barriers and energies differed from that code's by a mean 0.016 eV in r²SCAN+rVV10 (1.4% of their mean size), by 0.009 eV or less in HSE06-D3(BJ) and RPBE (under 1%), and by 0.031 eV in rev-vdW-DF2 (3%). In the 38 quickest of 64 cases that were repeated whole, r²SCAN+rVV10's values differed by a median 0.013 eV (1%). But three of those searches ended with another path or site, and had values up to fourfold, or 1.5 eV, apart. RPBE has no dispersion term, so can put a state that dispersion binds, as it does a large adsorbed molecule, far too high. The methods' agreement is therefore also counted without it. A value “on a cluster” is a hybrid's on the slab, corrected to the named method on a cluster that is cut from it, and so isn't independent of that hybrid's."}], "members": [{"member": "AlN(10-10), with one NH₂ on each top Al and one H on each top N", "note": "Its own record lists a doubt.", "r²SCAN+rVV10": -2.28, "HSE06-D3(BJ)": -2.44, "rev-vdW-DF2": -2.02, "RPBE": -0.62}, {"member": "Si(100)-(2×1), with one H on each dimer atom", "r²SCAN+rVV10": -0.67, "CCSD(T) on a cluster": -0.71, "HSE06-D3(BJ)": -0.8, "rev-vdW-DF2": -0.66, "RPBE": 0.13, "ωB97M-V on a cluster": -0.73}, {"member": "hydroxylated monoclinic HfO₂(-111), with 2.3 terminal OH and 2.3 bridging OH per nm²", "note": "Its own record lists a doubt.", "r²SCAN+rVV10": -3.12, "HSE06-D3(BJ)": -3.23, "rev-vdW-DF2": -2.69, "RPBE": -1.31}, {"member": "hydroxylated α-Al₂O₃(0001), with 15.3 bridging OH per nm²", "r²SCAN+rVV10": -2.48, "HSE06-D3(BJ)": -2.58, "rev-vdW-DF2": -2.25, "RPBE": -0.85}, {"member": "α-cristobalite SiO₂(101) with 4.9 single silanols per nm²", "r²SCAN+rVV10": -1.64, "CCSD(T) on a cluster": -1.63, "HSE06-D3(BJ)": -1.65, "rev-vdW-DF2": -1.46, "RPBE": -0.73, "ωB97M-V on a cluster": -1.64}, {"member": "β-Si₃N₄(0001) with 6.0 NH₂ and 6.0 NH per nm²", "r²SCAN+rVV10": -2.1, "CCSD(T) on a cluster": -2.2, "HSE06-D3(BJ)": -2.21, "rev-vdW-DF2": -1.91, "RPBE": -1.03, "ωB97M-V on a cluster": -2.18}], "agreement": {"margin": 0.03, "all methods but RPBE and CCSD(T) on a cluster and ωB97M-V on a cluster": {"on_each_member's_sign": {"agree": 6, "disagree": 0}, "on_each_pair's_order": {"agree": 15, "disagree": 0}}, "all methods": {"on_each_member's_sign": {"agree": 5, "disagree": 1}, "on_each_pair's_order": {"agree": 12, "disagree": 3}}, "HSE06-D3(BJ) against r²SCAN+rVV10": {"on_each_member's_sign": {"agree": 6, "disagree": 0}, "on_each_pair's_order": {"agree": 15, "disagree": 0}, "mean_difference": -0.103, "mean_absolute_difference_as_percent_of_the_mean_size": 5.0, "mean_absolute_difference_in_changes_between_members_as_percent_of_their_mean_size": 5.6}, "rev-vdW-DF2 against r²SCAN+rVV10": {"on_each_member's_sign": {"agree": 6, "disagree": 0}, "on_each_pair's_order": {"agree": 15, "disagree": 0}, "mean_difference": 0.217, "mean_absolute_difference_as_percent_of_the_mean_size": 10.6, "mean_absolute_difference_in_changes_between_members_as_percent_of_their_mean_size": 15.9}, "RPBE against r²SCAN+rVV10": {"on_each_member's_sign": {"agree": 5, "disagree": 1}, "on_each_pair's_order": {"agree": 12, "disagree": 3}, "mean_difference": 1.31, "mean_absolute_difference_as_percent_of_the_mean_size": 64.1, "mean_absolute_difference_in_changes_between_members_as_percent_of_their_mean_size": 52.6}, "CCSD(T) on a cluster against r²SCAN+rVV10": {"on_each_member's_sign": {"agree": 3, "disagree": 0}, "on_each_pair's_order": {"agree": 3, "disagree": 0}, "mean_difference": -0.0433, "mean_absolute_difference_as_percent_of_the_mean_size": 3.4, "mean_absolute_difference_in_changes_between_members_as_percent_of_their_mean_size": 7.7}, "ωB97M-V on a cluster against r²SCAN+rVV10": {"on_each_member's_sign": {"agree": 3, "disagree": 0}, "on_each_pair's_order": {"agree": 3, "disagree": 0}, "mean_difference": -0.0467, "mean_absolute_difference_as_percent_of_the_mean_size": 3.2, "mean_absolute_difference_in_changes_between_members_as_percent_of_their_mean_size": 5.6}}}, {"quantity": "the reaction energy, in eV", "methods_and_checks": [{"for": ["AlN(10-10), with one NH₂ on each top Al and one H on each top N", "hydroxylated monoclinic HfO₂(-111), with 2.3 terminal OH and 2.3 bridging OH per nm²", "hydroxylated α-Al₂O₃(0001), with 15.3 bridging OH per nm²"], "about": "Plane-wave PAW DFT on slabs in VASP 6.6.1, with no zero-point terms. A learned potential proposed the structures, r²SCAN+rVV10 converged them, and any other method is a single point on those. This sort of step missed our check against measurements. Against 4 measured apparent activation energies, of silanes with silica's OH and of water with Al–CH₃, with zero-point terms added, r²SCAN+rVV10 was off by 0.27 eV on average (31% of their mean size), and too low in 2. On the same structures the error was 0.26 eV (30%) in HSE06-D3(BJ), 0.28 eV (33%) in rev-vdW-DF2, 0.48 eV (56%) in RPBE. Of 5 differences over 0.3 eV between those cases, r²SCAN+rVV10 had the right sign in 3, and was off by 0.45 eV (55%) on average. One reference was measured in supercritical CO₂, and one is our slope through two measured rates. No barrier of a metal precursor, or on a nitride, was checked. As a rough test of energies, one molecule's ligand exchanges in r²SCAN+rVV10 released this share of a whole cycle's measured heat, which includes the film's condensation: 72% for Al₂O₃. These checks, and any counts of repeated searches, are from calculations in our DFT code, another code. On our DFT code's structures for 81 cases, VASP's barriers and energies differed from that code's by a mean 0.016 eV in r²SCAN+rVV10 (1.4% of their mean size), by 0.009 eV or less in HSE06-D3(BJ) and RPBE (under 1%), and by 0.031 eV in rev-vdW-DF2 (3%). In the 38 quickest of 64 cases that were repeated whole, r²SCAN+rVV10's values differed by a median 0.013 eV (1%). But three of those searches ended with another path or site, and had values up to fourfold, or 1.5 eV, apart. RPBE has no dispersion term, so can put a state that dispersion binds, as it does a large adsorbed molecule, far too high. The methods' agreement is therefore also counted without it."}, {"for": ["Si(100)-(2×1), with one H on each dimer atom"], "about": "Plane-wave PAW DFT on slabs in VASP 6.6.1, with no zero-point terms. A learned potential proposed the structures, r²SCAN+rVV10 converged them, and any other method is a single point on those. This sort of step hasn't been checked against measurements. Where 17 of our saddles' energies from the gas were set against experiments, mostly for small molecules on silicon and metals, r²SCAN+rVV10 was off by 0.38 eV on average (70% of their mean size), and too low in 16. On the same structures the error was 0.30 eV (55%) in rev-vdW-DF2, 0.28 eV (51%) in RPBE. These checks, and any counts of repeated searches, are from calculations in our DFT code, another code. On our DFT code's structures for 81 cases, VASP's barriers and energies differed from that code's by a mean 0.016 eV in r²SCAN+rVV10 (1.4% of their mean size), by 0.009 eV or less in HSE06-D3(BJ) and RPBE (under 1%), and by 0.031 eV in rev-vdW-DF2 (3%). In the 38 quickest of 64 cases that were repeated whole, r²SCAN+rVV10's values differed by a median 0.013 eV (1%). But three of those searches ended with another path or site, and had values up to fourfold, or 1.5 eV, apart. RPBE has no dispersion term, so can put a state that dispersion binds, as it does a large adsorbed molecule, far too high. The methods' agreement is therefore also counted without it. A value “on a cluster” is a hybrid's on the slab, corrected to the named method on a cluster that is cut from it, and so isn't independent of that hybrid's."}, {"for": ["α-cristobalite SiO₂(101) with 4.9 single silanols per nm²", "β-Si₃N₄(0001) with 6.0 NH₂ and 6.0 NH per nm²"], "about": "Plane-wave PAW DFT on slabs in VASP 6.6.1, with no zero-point terms. A learned potential proposed the structures, r²SCAN+rVV10 converged them, and any other method is a single point on those. This sort of step missed our check against measurements. Against 4 measured apparent activation energies, of silanes with silica's OH and of water with Al–CH₃, with zero-point terms added, r²SCAN+rVV10 was off by 0.27 eV on average (31% of their mean size), and too low in 2. On the same structures the error was 0.26 eV (30%) in HSE06-D3(BJ), 0.28 eV (33%) in rev-vdW-DF2, 0.48 eV (56%) in RPBE. Of 5 differences over 0.3 eV between those cases, r²SCAN+rVV10 had the right sign in 3, and was off by 0.45 eV (55%) on average. One reference was measured in supercritical CO₂, and one is our slope through two measured rates. No barrier of a metal precursor, or on a nitride, was checked. As a rough test of energies, one molecule's ligand exchanges in r²SCAN+rVV10 released this share of a whole cycle's measured heat, which includes the film's condensation: 72% for Al₂O₃. These checks, and any counts of repeated searches, are from calculations in our DFT code, another code. On our DFT code's structures for 81 cases, VASP's barriers and energies differed from that code's by a mean 0.016 eV in r²SCAN+rVV10 (1.4% of their mean size), by 0.009 eV or less in HSE06-D3(BJ) and RPBE (under 1%), and by 0.031 eV in rev-vdW-DF2 (3%). In the 38 quickest of 64 cases that were repeated whole, r²SCAN+rVV10's values differed by a median 0.013 eV (1%). But three of those searches ended with another path or site, and had values up to fourfold, or 1.5 eV, apart. RPBE has no dispersion term, so can put a state that dispersion binds, as it does a large adsorbed molecule, far too high. The methods' agreement is therefore also counted without it. A value “on a cluster” is a hybrid's on the slab, corrected to the named method on a cluster that is cut from it, and so isn't independent of that hybrid's."}], "members": [{"member": "AlN(10-10), with one NH₂ on each top Al and one H on each top N", "note": "Its own record lists a doubt.", "r²SCAN+rVV10": -3.16, "HSE06-D3(BJ)": -3.32, "rev-vdW-DF2": -2.92, "RPBE": -1.89}, {"member": "Si(100)-(2×1), with one H on each dimer atom", "r²SCAN+rVV10": -0.59, "CCSD(T) on a cluster": -0.68, "HSE06-D3(BJ)": -0.79, "rev-vdW-DF2": -0.65, "RPBE": -0.32, "ωB97M-V on a cluster": -0.6}, {"member": "hydroxylated monoclinic HfO₂(-111), with 2.3 terminal OH and 2.3 bridging OH per nm²", "note": "Its own record lists a doubt.", "r²SCAN+rVV10": -3.77, "HSE06-D3(BJ)": -3.8, "rev-vdW-DF2": -3.43, "RPBE": -2.75}, {"member": "hydroxylated α-Al₂O₃(0001), with 15.3 bridging OH per nm²", "r²SCAN+rVV10": -3.44, "HSE06-D3(BJ)": -3.5, "rev-vdW-DF2": -3.23, "RPBE": -2.34}, {"member": "α-cristobalite SiO₂(101) with 4.9 single silanols per nm²", "r²SCAN+rVV10": -2.93, "HSE06-D3(BJ)": -2.83, "rev-vdW-DF2": -2.68, "RPBE": -2.07}, {"member": "β-Si₃N₄(0001) with 6.0 NH₂ and 6.0 NH per nm²", "r²SCAN+rVV10": -2.51, "HSE06-D3(BJ)": -2.61, "rev-vdW-DF2": -2.32, "RPBE": -1.36}], "agreement": {"margin": 0.03, "all methods but RPBE and CCSD(T) on a cluster and ωB97M-V on a cluster": {"on_each_member's_sign": {"agree": 6, "disagree": 0}, "on_each_pair's_order": {"agree": 15, "disagree": 0}}, "all methods": {"on_each_member's_sign": {"agree": 6, "disagree": 0}, "on_each_pair's_order": {"agree": 14, "disagree": 1}}, "HSE06-D3(BJ) against r²SCAN+rVV10": {"on_each_member's_sign": {"agree": 6, "disagree": 0}, "on_each_pair's_order": {"agree": 15, "disagree": 0}, "mean_difference": -0.075, "mean_absolute_difference_as_percent_of_the_mean_size": 4.0, "mean_absolute_difference_in_changes_between_members_as_percent_of_their_mean_size": 10.2}, "rev-vdW-DF2 against r²SCAN+rVV10": {"on_each_member's_sign": {"agree": 6, "disagree": 0}, "on_each_pair's_order": {"agree": 15, "disagree": 0}, "mean_difference": 0.195, "mean_absolute_difference_as_percent_of_the_mean_size": 7.9, "mean_absolute_difference_in_changes_between_members_as_percent_of_their_mean_size": 11.7}, "RPBE against r²SCAN+rVV10": {"on_each_member's_sign": {"agree": 6, "disagree": 0}, "on_each_pair's_order": {"agree": 14, "disagree": 1}, "mean_difference": 0.945, "mean_absolute_difference_as_percent_of_the_mean_size": 34.6, "mean_absolute_difference_in_changes_between_members_as_percent_of_their_mean_size": 31.4}}}]}